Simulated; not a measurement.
{"conductor": "IrAl (CsCl type)", "boundary": "Σ5 (430)/(100)[001] asymmetric tilt boundary", "disorientation_deg": 36.9, "series": ["The resistance of grain boundaries in IrAl (CsCl type): the misorientation of the (310) twin, on other planes through [001]", "The resistance of the Σ5 (430)/(100)[001] asymmetric tilt boundary in cubic conductors"], "method": "Landauer transmission at zero bias between two semi-infinite perfect crystals, from plane-wave PAW DFT in our DFT code, in r²SCAN, PBEsol, LAK (the meta-GGA of Lebeda, Aschebrock and Kümmel) and PBEsol+SOC (with spin–orbit coupling), all on one structure. The junction's potential comes from a slab of 340 atoms, with about 15 Å or more of each crystal, k-points that span 57 Å or more, Fermi–Dirac occupations at 300 K and no search for lower electronic states. Each crystal's potential comes from a bulk run of its own. The plane waves fade out smoothly around 570 eV in r²SCAN, 330 eV in PBEsol, 570 eV in LAK and 330 eV in PBEsol+SOC. The conductance per area, G, is averaged over the electrons' energies at 300 K, with the atoms at rest, and is summed over 918 inequivalent k-points in r²SCAN, which the program refined. With G₁ and G₂ the perfect crystals' ballistic conductances, the specific resistance is 1/G − (1/G₁ + 1/G₂)/2, a formula that takes the arriving electrons' directions to be randomised. 1 fΩ m² is 10⁻¹⁵ Ω m². In r²SCAN, PBEsol, LAK and PBEsol+SOC we left out the program's second self-consistent run, at 300 K and on refined k-points.", "structure_found_by": "The clean boundary is flat, ordered and at 0 K. 2,624 trials on interatomic potentials, ranked by the learned potential PET-MAD, proposed its forms, at the crystal's own composition. r²SCAN relaxed the best in a periodic bicrystal, whose boundaries are about 15 Å apart, and this is the lowest that ended soundly, or the simplest that ties with it. It was then set between two perfect crystals at r²SCAN's lattice, which were held at the offset of that bicrystal's grains, and r²SCAN relaxed the 21 Å between them again, in a slab with about 7 Å or more of each.", "tests": "On 15 ordered grain boundaries in 11 conductors, 25 Å of each crystal in the slab changed the resistance by at most 0.5%. Relaxing a region about 10 Å thicker around each of those boundaries changed its resistance by at most 2%. As a second code, SIESTA with TBtrans repeated 200 of our smaller ordered boundaries in PBEsol, on the same structures and by the same formula. Of those, 95 had a guest, and 183 were drawn at random. It gave no result on 2 more. Our DFT code's whole resistance differed from SIESTA's by a median 1.3%, and by at most 20%.", "lab_check": "We found no usable measurement of the resistance of a boundary or fault in such a compound. On elemental metals' clean boundaries this method missed its lab check, as in earlier studies, since real polycrystals resisted up to several times as much.", "doubts": ["Some of these results are doubtful; see the notes after them."], "results": {"r²SCAN": {"specific_resistance_fOhm_m2": 7.75, "conductance_per_fOhm_m2": 0.09168, "perfect_crystal's_ballistic_conductance_per_fOhm_m2": {"lower grain": 0.31, "upper grain": 0.324}, "percent_of_channels_reflected": {"lower grain": 70.4, "upper grain": 71.7}, "percent_that_must_reflect_for_want_of_a_channel_at_the_same_wavevector_of_this_cell": {"lower grain": 9.0, "upper grain": 13.0}, "program's_estimate_of_the_k_sum's_error_in_the_conductance_percent": 0.7}, "PBEsol": {"specific_resistance_fOhm_m2": 7.03, "conductance_per_fOhm_m2": 0.09978, "perfect_crystal's_ballistic_conductance_per_fOhm_m2": {"lower grain": 0.325, "upper grain": 0.343}, "percent_of_channels_reflected": {"lower grain": 69.3, "upper grain": 70.9}, "percent_that_must_reflect_for_want_of_a_channel_at_the_same_wavevector_of_this_cell": {"lower grain": 9.0, "upper grain": 14.0}, "program's_estimate_of_the_k_sum's_error_in_the_conductance_percent": 0.8}, "LAK": {"specific_resistance_fOhm_m2": 9.15, "conductance_per_fOhm_m2": 0.07912, "perfect_crystal's_ballistic_conductance_per_fOhm_m2": {"lower grain": 0.282, "upper grain": 0.292}, "percent_of_channels_reflected": {"lower grain": 71.9, "upper grain": 72.9}, "percent_that_must_reflect_for_want_of_a_channel_at_the_same_wavevector_of_this_cell": {"lower grain": 10.0, "upper grain": 13.0}, "program's_estimate_of_the_k_sum's_error_in_the_conductance_percent": 0.7}, "PBEsol+SOC": {"specific_resistance_fOhm_m2": 8.22, "conductance_per_fOhm_m2": 0.08766, "perfect_crystal's_ballistic_conductance_per_fOhm_m2": {"lower grain": 0.307, "upper grain": 0.322}, "percent_of_channels_reflected": {"lower grain": 71.4, "upper grain": 72.8}, "percent_that_must_reflect_for_want_of_a_channel_at_the_same_wavevector_of_this_cell": {"lower grain": 9.0, "upper grain": 14.0}, "program's_estimate_of_the_k_sum's_error_in_the_conductance_percent": 0.8}}, "range_across_methods_as_percent_of_their_mean": 26.4, "resistivity_that_one_such_boundary_across_a_line_every_10_nm_would_add_uOhm_cm": {"r²SCAN": 77.5, "PBEsol": 70.3, "LAK": 91.5, "PBEsol+SOC": 82.2}, "copper_calculated_likewise": {"boundary": "Σ5 (210)[001] symmetric tilt boundary", "specific_resistance_fOhm_m2": {"r²SCAN": 0.142, "PBEsol": 0.14, "LAK": 0.146}, "this_boundary's_over_that": {"r²SCAN": 55, "PBEsol": 50, "LAK": 63}}, "the_boundary": {"about": "In r²SCAN, for the clean boundary in the periodic bicrystal. A bond joins unlike atoms within 3.24 Å. An atom is disturbed if its neighbours lie, as a root mean square, over a tenth of the shortest bond from their places in either grain.", "lattice_constants_A": [2.994, 2.994, 2.994], "energy_J_m2": 1.522, "excess_volume_A3_per_A2": 0.51, "repeat's_area_A2": 89.6, "the_boundary's_plane_is": "no mirror or glide plane", "disturbed_atoms_per_nm2": 43.5, "net_bonds_missing_per_nm2": 17.9, "shortest_distances_A": {"bicrystal": {"Al–Al": 2.6, "Al–Ir": 2.43, "Ir–Ir": 2.62}, "bulk": {"Al–Al": 2.99, "Al–Ir": 2.59, "Ir–Ir": 2.99}}}, "its_electrons": {"method": "r²SCAN", "percent_reflected_at_0.15_eV_below_the_Fermi_level_at_it_and_0.15_eV_above": [69, 71, 74], "least_and_most_Bader_charge_e": {"between_the_crystals": {"Ir": [-2.92, -1.68], "Al": [1.86, 2.33]}, "in_the_lower_crystal": {"Al": 2.33, "Ir": -2.33}}}, "structure": {"repeat_in_the_plane_A": [[5.9872, 0.0, 0.0], [0.0, 14.968, 0.0]], "lower_crystal": {"fills_the_heights_below_A": 4.8, "vectors_A": [[2.9936, 0.0, 0.0], [0.0, 14.968, 0.0], [0.0, 4.191, 0.5987]], "atoms_A": [["Ir", 4.49, 7.484, 7.943], ["Al", 5.987, 7.185, 10.039]]}, "atoms_between_A": [["Ir", 4.49, 1.499, 4.956], ["Ir", 1.497, 1.498, 4.956], ["Al", 0.0, 3.595, 5.25], ["Al", 2.994, 3.595, 5.25], ["Ir", 4.49, 5.688, 5.549], ["Ir", 1.497, 5.69, 5.55], ["Al", -0.001, 7.783, 5.847], ["Al", 2.994, 7.783, 5.846], ["Ir", 4.491, 9.889, 6.143], ["Ir", 1.497, 9.889, 6.143], ["Al", 0.0, 11.983, 6.443], ["Al", 2.994, 11.984, 6.443], ["Ir", 4.491, 14.078, 6.729], ["Ir", 1.497, 14.078, 6.731], ["Al", 0.0, 1.217, 7.057], ["Al", 2.994, 1.217, 7.057], ["Ir", 4.491, 3.302, 7.348], ["Ir", 1.497, 3.305, 7.344], ["Al", -0.001, 5.394, 7.656], ["Al", 2.995, 5.394, 7.657], ["Ir", 4.49, 7.492, 7.925], ["Ir", 1.497, 7.491, 7.93], ["Al", 2.989, 9.585, 8.226], ["Al", 0.005, 9.584, 8.231], ["Ir", 4.491, 11.694, 8.527], ["Ir", 1.497, 11.694, 8.531], ["Al", -0.001, 13.803, 8.82], ["Al", 2.996, 13.802, 8.82], ["Ir", 4.491, 0.899, 9.119], ["Ir", 1.497, 0.911, 9.117], ["Al", 0.0, 3.002, 9.494], ["Al", 2.994, 3.002, 9.494], ["Ir", 4.491, 5.113, 9.714], ["Ir", 1.496, 5.117, 9.723], ["Al", 0.008, 7.171, 10.083], ["Al", 2.986, 7.171, 10.088], ["Ir", 4.485, 9.288, 10.27], ["Ir", 1.501, 9.285, 10.294], ["Al", 0.006, 11.387, 10.647], ["Al", 2.99, 11.386, 10.651], ["Ir", 1.498, 13.538, 10.88], ["Ir", 4.491, 13.524, 10.891], ["Al", -0.001, 0.696, 11.304], ["Al", 2.996, 0.696, 11.304], ["Ir", 4.491, 2.715, 11.479], ["Ir", 1.497, 2.72, 11.493], ["Al", 2.98, 4.775, 11.868], ["Al", 0.012, 4.772, 11.874], ["Ir", 4.494, 6.856, 12.122], ["Ir", 1.499, 6.95, 12.217], ["Al", 5.943, 8.996, 12.337], ["Al", 3.036, 8.986, 12.403], ["Ir", 4.496, 11.127, 12.731], ["Ir", 1.501, 11.049, 12.736], ["Al", 0.016, 13.19, 12.885], ["Al", 2.981, 13.187, 12.886], ["Ir", 1.498, 0.351, 13.394], ["Ir", 4.492, 0.361, 13.399], ["Ir", 4.482, 4.337, 13.827], ["Ir", 1.501, 4.406, 13.857], ["Ir", 4.555, 8.7, 14.34], ["Al", 3.07, 6.386, 14.434], ["Al", 5.896, 6.328, 14.456], ["Al", 1.356, 8.661, 14.543], ["Al", 0.009, 2.378, 14.613], ["Al", 2.984, 2.374, 14.622], ["Al", 3.02, 11.146, 14.943], ["Al", 5.954, 11.178, 14.951], ["Al", 0.002, 14.342, 15.21], ["Al", 2.996, 14.341, 15.21], ["Ir", 1.5, 6.939, 16.435], ["Ir", 1.499, 0.943, 16.456], ["Ir", 4.493, 0.942, 16.457], ["Ir", 4.494, 3.877, 16.48], ["Ir", 1.5, 3.869, 16.486], ["Ir", 4.494, 6.975, 16.527], ["Ir", 4.494, 12.827, 16.561], ["Ir", 1.5, 12.828, 16.567], ["Ir", 1.502, 9.933, 16.617], ["Ir", 4.496, 9.904, 16.673], ["Al", 0.004, 5.407, 17.846], ["Al", 2.998, 5.405, 17.847], ["Al", 3.0, 2.477, 17.918], ["Al", 0.0, 2.476, 17.918], ["Al", 2.995, 14.376, 17.991], ["Al", 0.005, 14.375, 17.991], ["Al", 2.977, 8.369, 17.984], ["Al", 0.025, 8.368, 17.986], ["Al", 0.002, 11.363, 18.062], ["Al", 3.001, 11.366, 18.063], ["Ir", 1.5, 0.929, 19.468], ["Ir", 4.494, 0.928, 19.469], ["Ir", 1.5, 3.92, 19.496], ["Ir", 4.494, 3.917, 19.497], ["Ir", 1.501, 6.878, 19.515], ["Ir", 4.494, 6.877, 19.518], ["Ir", 4.494, 12.896, 19.568], ["Ir", 1.5, 12.89, 19.571], ["Ir", 1.501, 9.878, 19.589], ["Ir", 4.494, 9.884, 19.593], ["Al", 0.004, 2.428, 20.957], ["Al", 2.997, 2.428, 20.956], ["Al", 0.003, 5.397, 20.973], ["Al", 2.998, 5.397, 20.973], ["Al", 0.005, 14.403, 20.992], ["Al", 2.996, 14.403, 20.991], ["Al", 3.0, 8.369, 21.004], ["Al", 0.001, 8.369, 21.004], ["Al", 0.003, 11.382, 21.032], ["Al", 2.998, 11.382, 21.032], ["Ir", 1.5, 0.922, 22.488], ["Ir", 4.494, 0.922, 22.488], ["Ir", 1.5, 3.905, 22.502], ["Ir", 4.494, 3.904, 22.503], ["Ir", 4.494, 12.894, 22.533], ["Ir", 1.5, 12.893, 22.534], ["Ir", 4.494, 6.887, 22.52], ["Ir", 1.5, 6.888, 22.522], ["Ir", 4.494, 9.883, 22.545], ["Ir", 1.5, 9.883, 22.546], ["Al", 2.997, 14.391, 24.0], ["Al", 0.004, 14.391, 24.0], ["Al", 2.997, 2.411, 23.991], ["Al", 0.004, 2.411, 23.991], ["Al", 2.997, 5.393, 24.001], ["Al", 0.004, 5.393, 24.001], ["Al", 2.997, 8.386, 24.013], ["Al", 0.003, 8.386, 24.013], ["Al", 2.997, 11.389, 24.014], ["Al", 0.004, 11.389, 24.014], ["Ir", 4.494, 12.888, 25.511], ["Ir", 1.5, 12.888, 25.511], ["Ir", 4.494, 0.913, 25.496], ["Ir", 1.5, 0.913, 25.497], ["Ir", 4.494, 3.9, 25.502], ["Ir", 1.5, 3.9, 25.502], ["Ir", 4.494, 6.891, 25.508], ["Ir", 1.5, 6.892, 25.51], ["Ir", 4.494, 9.889, 25.516], ["Ir", 1.5, 9.888, 25.517]], "upper_crystal": {"fills_the_heights_above_A": 26.264, "vectors_A": [[0.0, 2.9936, 0.0], [-2.9936, 0.0, 0.0], [0.0, 0.0, 2.9936]], "atoms_A": [["Ir", -1.493, -2.085, 22.522], ["Al", -2.99, -0.589, 24.019]]}}, "notes_on_the_results": {"doubts": ["In r²SCAN, PBEsol, LAK and PBEsol+SOC: a crystal's potential in the slab strays from its bulk's by over 0.15 eV somewhere, so the slab may be too short.", "In the transmission's longer slab r²SCAN leaves a force of 0.19 eV/Å on a relaxed atom."]}, "run_times": ["r²SCAN relaxation between two leads, in our DFT code (236 atoms): 39 s on one H200.", "r²SCAN transmission in our DFT code (340 atoms): 1,361 s on one H100.", "PBEsol transmission in our DFT code (340 atoms): 1,172 s on one H100.", "LAK transmission in our DFT code (340 atoms): 1,696 s on one H100.", "transmission in our DFT code, with no result as it ran out of memory: 146 s on one H100.", "PBEsol+SOC transmission in our DFT code, in which at least one calculation stopped for want of memory: 1,090 s on 32 vCPUs (Intel Xeon).", "PBEsol+SOC transmission in our DFT code (340 atoms): 7,008 s on one H100."]}